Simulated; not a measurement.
{"formula": "BaBi5", "space_group": "Immm", "property": "plasma frequency and Fermi velocity", "method": {"name": "r²SCAN+rVV10", "program": "The DFT code and BoltzTraP2 26.3.1", "known_error": "In our tests on 28 metals, its plasma frequencies missed the measured ones by 13% in the median and were mostly too high, most of all in the magnets Fe and FeSn, at 1.7 and 2.6 times the measured."}, "notes": ["BoltzTraP2 interpolated the bands from 3263 irreducible k-points. The sums over the Fermi surface are at 300 K, without spin–orbit coupling. The plasma frequency is Drude's, unscreened. All electrons are taken to have one mean free path λ, which isn't calculated. Correlations that make electrons heavier are left out."], "caution": "The crystal's structure or ground state is in some doubt; see the notes after the results.", "values": {"plasma_frequency_eV": 5.34, "rms_fermi_velocity_1e5_m_per_s": 8.25, "resistivity_times_mean_free_path_1e-16_ohm_m2": 15.6, "lowest_plasma_frequency_eV": 4.31, "highest_plasma_frequency_eV": 6.53, "resistivity_times_mean_free_path_along_best_axis_1e-16_ohm_m2": 11.3, "resistivity_times_mean_free_path_along_worst_axis_1e-16_ohm_m2": 19.3}, "structure": {"cell": {"a": 5.062, "b": 7.119, "c": 11.428}, "sites": [["Ba", "2a", 0, 0, 0], ["Bi", "2d", 0.5, 0, 0.5], ["Bi", "8l", 0, 0.2143, 0.3348]], "relaxed_in": "r²SCAN+rVV10", "starting_structure": "a calculated one from the Alexandria database"}, "ground_state": {"method": "r²SCAN+rVV10", "program": "dft", "energy_above_hull_meV_per_atom": 58, "magnetic_order": "none"}, "notes_on_the_results": {"notes": ["The plasma frequency is 6.53 eV along a, 4.94 along c and 4.31 along b, with a root mean square of 5.34. On their own k-mesh, these sums have 0.55 states per eV and atom at the Fermi level.", "The resistivity times λ is 11.3 × 10⁻¹⁶ Ω m² along a, 19.2 along b and 19.3 along c, with a harmonic mean of 15.6.", "The remaining notes are on the crystal's structure and ground state.", "Learned potentials relaxed some other structures of this formula and put them higher, and DFT didn't calculate them, so one may still be lower."]}, "run_times": {"this_property": ["r²SCAN+rVV10 single point with band energies, 10 runs (6 atoms, 240 k-points): from 10 s (bands at 77 k-points) to 30 s (bands at 1,632 k-points) on 16 vCPUs (AMD EPYC), summing to 3.1 min.", "BoltzTraP2, band interpolation and Boltzmann transport, 4 runs (6 atoms): from 8 s (6 bands, 77 irreducible k-points) to 14 s (7 bands, 1,151 irreducible k-points) on 4 vCPUs (Intel Xeon), summing to 44 s.", "BoltzTraP2, band interpolation and Boltzmann transport (6 atoms, 7 bands, 3,263 irreducible k-points): 50 s on 32 vCPUs (AMD EPYC).", "Together these used 79 vCPU-minutes."]}}